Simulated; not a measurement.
{"formula": "Ni2MnF6", "space_group": "P-31m", "property": "relaxed structure and formation energy", "method": {"name": "r²SCAN+U (U = 2.4 eV on Ni and 1.7 eV on Mn)", "program": "dft", "known_error": "On oxides and halides with a U in our tests, it missed measured formation enthalpies by 0.03 eV per atom and volumes by 1% on average. Its competing phases and elements may have used any of our builds. Put on one zero, their energies agreed within 0.13 meV per atom in nine of ten, but about one magnetic run in fifty ended in another state."}, "notes": ["A learned potential took the relaxation's first steps, and DFT finished it. No distortion of lower symmetry was looked for, except any that an order of spins or orbitals brings, so the crystal may be unstable against one.", "The hull is built from a list of measured and predicted phases of these elements, in the same method. Most of those were relaxed by a learned potential and then loosely by DFT, which in a few left the potential's cell as it was.", "The energies of the metals with a U, and of O₂, F₂ and Cl₂, each have a shift that is fitted to measured formation enthalpies.", "In our tests on fluorides of Cr and Co, the method favoured the metal's higher valence by about 0.2 eV per metal atom, which bears on the energy above the hull.", "The formation energy is relative to Ni's fitted energy, Mn's fitted energy and F₂'s fitted energy.", "In our tests on five chlorides and bromides, the gap in r²SCAN with a U was up to 1.5 eV too narrow. We have tested no fluoride, whose gap may be several eV too narrow.", "r²SCAN+U can choose the wrong magnetic order, or give one to a crystal that really has none."], "structure": {"cell": {"a": 5.129, "c": 4.606}, "sites": [["Ni", "2c", "1/3", "2/3", 0], ["Mn", "1b", 0, 0, 0.5], ["F", "6k", 0.3416, 0, 0.2353]], "relaxed_in": "r²SCAN+U (U = 2.4 eV on Ni and 1.7 eV on Mn)", "before_relaxation": {"source": "a calculated one from the Alexandria database", "space_group": "P-31m", "cell": {"a": 5.206, "c": 4.634}, "sites": [["Ni", "2c", "1/3", "2/3", 0], ["Mn", "1b", 0, 0, 0.5], ["F", "6k", 0.3432, 0, 0.2348]]}}, "values": {"formation_energy_eV_per_atom": -2.517, "energy_above_hull_meV_per_atom": 7, "band_gap_eV": 3.83, "gap_is_direct": false, "least_direct_gap_eV": 3.87, "density_g_per_cm3": 4.53, "volume_Å3_per_atom": 11.66, "magnetic_order": "ferrimagnetic", "kind_of_order_is_decided_in_this_method": true, "net_moment_μB_per_formula_unit": 1.0, "dimensions_of_bonding": 3, "is_polar": false, "nearest_neighbours_Å": {"Ni–F": 2.01, "Mn–F": 2.13}, "neighbours": {"Ni": "6 F at 2.01 Å [NiF₆ octahedron, angles 85 to 94°]", "Mn": "6 F at 2.13 Å [MnF₆ octahedron]", "F": "2 Ni at 2.01 Å and 1 Mn at 2.13 Å"}, "shortest_distances_of_other_pairs_Å": {"Ni–Ni": 2.96, "Ni–Mn": 3.75}, "lowest_mixture_of_other_formulas": [{"formula": "NiF2", "space_group": "P4_2/mnm", "share_of_atoms": 0.667, "formation_energy_eV_per_atom": -2.309, "structure_is_from": "the Materials Project"}, {"formula": "MnF2", "space_group": "P4_2/mnm", "share_of_atoms": 0.333, "formation_energy_eV_per_atom": -2.953, "structure_is_from": "the Materials Project"}], "energy_above_that_mixture_meV_per_atom": 7}, "notes_on_the_results": {"notes": ["Through its 6 F, Ni shares edges with 3 Ni, and corners with 6 Mn. Through its 6 F, Mn shares corners with 12 Ni.", "Another structure of this formula, one built by analogy with a form of Ag₂MnF₆, in space group P4_2/mnm, lies 2 meV per atom below the crystal, which counts as a tie, and has nearly the same volume.", "Occupations of the d shells' natural orbitals, out of 1 for each spin, with U = 1.7 eV on Mn and 2.4 eV on Ni: Ni, majority 1.00 × 5 and minority 1.00 × 3, 0.11 × 2; Mn, majority 1.00 × 3, 0.99 × 2 and minority 0.07 × 2, 0.02 × 3.", "The band gap is indirect, from L to a point near k = (0.66, −0.33, 0.34). Both edges of the gap belong to the majority spin. The least direct gap within one spin lies at a point near k = (0.62, −0.25, 0.33). Here k is in the reciprocal axes of the conventional cell."]}, "run_times": {"relaxation_and_ground_state": ["The learned potential PET-OMat, first guess at the structure, which DFT may not use (9 atoms): 10 s on 4 vCPUs (AMD EPYC).", "r²SCAN+U single point, 12 runs (spin-polarised): from 6 s (9 atoms, 96 k-points) to 19 s (9 atoms, 8×8×8 k-mesh) on 4 vCPUs (AMD EPYC), summing to 2.2 min.", "r²SCAN+U single point (18 atoms, 48 k-points, spin-polarised, light settings): 6 s on 16 vCPUs (Intel Xeon).", "r²SCAN+U relaxation, 2 runs (9 atoms, 96 k-points, spin-polarised, 5 steps): 12 to 14 s each on 4 vCPUs (AMD EPYC).", "r²SCAN+U single point with band energies (9 atoms, 8×8×8 k-mesh, bands at 83 k-points, spin-polarised): 8 s on 16 vCPUs (AMD EPYC).", "r²SCAN+U single point with band energies, 2 runs (9 atoms, 8×8×8 k-mesh, spin-polarised): 21 s (bands at 31 k-points) and 22 s (bands at 33 k-points) on 4 vCPUs (AMD EPYC).", "Together these used 18 vCPU-minutes."]}}